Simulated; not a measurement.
{"subject": "Diffusion of one W adatom at a B step (with a triangular microfacet) of Hf(0001)", "series": ["Adatoms at a B step (with a triangular microfacet) of Hf(0001), in which the adatom changes", "W adatoms at a B step (with a triangular microfacet) of metals' close-packed faces, in which the substrate's metal changes"], "substrate": "The cell has Hf₁₀₈ and one adatom, in 9.48 × 22.45 Å at 90°, and is 26.1 Å high. It was cut from the hcp crystal (a = 3.160 Å in PBEsol, and r²SCAN+rVV10's c/a of 1.577), with close-packed rows along x, and its lowest 54 atoms are held. The slab is the vicinal (1 0 -1 8) face, whose straight steps have no kinks and lie only four or five rows apart. The clean slab was relaxed in each semilocal method, also from one random shake, which found nothing lower by over 0.02 eV. No other reconstruction was tried, whatever the real face does.", "method": {"PBEsol": "Plane-wave PAW in the DFT code, with a cutoff of 420 eV (the middle of a smooth one), 4 × 2 k-points shifted off Γ, Gaussian smearing of 0.15 eV extrapolated to zero, and a dipole correction. Spin is collinear, with a free moment. Each site and saddle is converged to 0.03 eV/Å on DFT's own forces, and each saddle's DFT curvature along its path is negative or nearly zero, unless a doubt says otherwise. Forces had an SCF tolerance of 1e-6 eV an atom, which is looser than the default. Each energy had the default, and the program's search for lower electronic states. In a magnetic slab that search keeps the order of the slab's moments.", "r²SCAN+rVV10": "Converged in the same way at its own lattice constant (+0.8%), with a cutoff of 450 eV. Its points began at PBEsol's, and it had no search of its own for other sites or paths.", "RPBE": "Converged in the same way at its own lattice constant (+2.3%), with a cutoff of 420 eV. PBEsol's points didn't give its barriers, so it had a search of its own, from those paths.", "search": "The learned potential PET-MAD-S v1.6.0 and then PET-OMAD-S v1.0.0, corrected to this case's 54 PBEsol points, proposed the structures. From 23 unlike places it found 7 sites and traced 7 paths between sites, and 1 exchange with one surface atom, of which DFT followed the lowest if it came within about 0.6 eV of the hops. Every energy here is DFT's, but which sites a saddle joins, and the stability of each point in other directions, rest on that corrected potential.", "left_out": "The energies have no zero-point or thermal part, and no spin–orbit coupling. The cell is neutral, and the surface has no defects but those named."}, "known_errors": ["Against 5 measured barriers along steps, r²SCAN+rVV10's median error is 35% (0.27 eV), and against 10 measured Ehrlich–Schwoebel barriers it is 0.15 eV (120% of their mean size), with 0.68 eV the worst. PBEsol's are 39% and 136%, and RPBE's 30% and 98%. Always guessing the median measured value would err by 18% and 0.05 eV (44%), so both miss our marks. It was noticed afterwards that one measured descent probably counts from a trap at the step's brink. Counted so, r²SCAN+rVV10's median error falls to 0.10 eV (85%), which still misses. Real steps have kinks, at which descent can be easier. On flat faces, mostly of metals, r²SCAN+rVV10's barriers have a median error of 26% against 87 measurements, which misses our mark of 20%.", "Against 26 measured adsorption energies of metal atoms, nearly all on metals, r²SCAN+rVV10's median error is 26% (0.53 eV; always guessing the measured median gives 15%), and it binds too strongly in 21. That misses our mark of 10%.", "A harder search from other starts, begun on another potential, was made for 7 random cases of this sort (1 slower one had not ended, and may do worse). It changed none of 27 barriers by over 0.03 eV, and 1 more had a value in only one of the searches. Rearranged structures are only met by chance, and it met one over 0.1 eV below the usual search's lowest in none of those cases.", "In 4 random cases at steps, one more layer with a finer k-mesh and more vacuum changed barriers by a mean of 0.02 eV (4% of their mean size) and at most 0.05 eV, and adsorption energies by a mean of 0.01 eV (1% or less of their mean size) and at most 0.01 eV. It changed one case's Ehrlich–Schwoebel barriers by more, from +0.09 to -0.06 eV by a hop, and from -0.07 to -0.16 by exchange. Wider terraces weren't tried. "], "meanings": "An adsorption energy is from the clean slab and the free atom, and is negative where the atom binds. The terrace's hop runs along the step, between the first and second rows behind the edge's own. A barrier for descending counts from the lowest site at the brink, or from the terrace's if the brink has none. An Ehrlich–Schwoebel barrier is the descent's saddle less that of the terrace's hop. In an exchange the adatom takes the place of an atom of the edge, and pushes it out to the step's foot. Exchange on the terrace and along the foot isn't covered, though on some (100) faces it is the terrace's easier move. Here the descents count from the brink in RPBE, but from the terrace in PBEsol and r²SCAN+rVV10, so those barriers aren't like for like.", "doubts": ["Some of these results are doubtful; see the notes after them."], "energies_eV": {"barrier for hopping on the terrace": {"RPBE": 0.082}, "barrier for hopping along the step's foot": {"PBEsol": 0.188, "RPBE": 0.141}, "barrier for descending by a hop": {"PBEsol": 1.187, "r²SCAN+rVV10": 1.432, "RPBE": 1.457}, "Ehrlich–Schwoebel barrier, by a hop": {"RPBE": 1.207}, "energy at the step's foot, from the terrace": {"r²SCAN+rVV10": -1.488, "RPBE": -1.413}, "adsorption energy at the step's foot": {"PBEsol": -7.644, "r²SCAN+rVV10": -6.704, "RPBE": -6.256}, "adsorption energy in the rearranged structure": {"PBEsol": -8.186}}, "not_found": ["PBEsol has no barrier for hopping on the terrace, as it didn't converge on a saddle at the top of the path.", "r²SCAN+rVV10 lacks a value where a run crashed, or ran out of time or memory.", "The barrier for descending by exchange isn't given, as the searches disagree on the route. PBEsol's has its top at 0.29 eV, and at 0.39 in RPBE, whose own search found another at 0.03. Which of them is right wasn't settled."], "agreement_between_methods": ["The barrier for hopping along the step's foot spans 0.047 eV among these 2 methods, or 29% of their mean size.", "The adsorption energy at the step's foot spans 1.388 eV among these 3 methods, or 20% of their mean size.", "They agree on the sign of each energy that more than one of them gives."], "rates_per_second": {"about": "At 25, 100, 250 and 400 °C, for crossing one copy of that saddle from the site that its barrier counts from, by transition-state theory with no tunnelling or recrossing. Every method takes PBEsol's prefactors, which treat the adatom alone, on a held slab, as a quantum harmonic oscillator. The prefactors haven't been checked against measurements, and an error of 0.1 eV in a barrier changes a rate 49-fold at 25 °C and 5.6-fold at 400 °C.", "hopping on the terrace": {"prefactor": "2.1e12, 2.1e12, 2.1e12, 2.1e12 (assumed to be that for hopping along the step's foot, so these rates may be tenfold off or more)", "note": "The barrier is under 3 kT from 100 °C in RPBE. The motion is then no longer by separate hops, and the rate is only a scale.", "RPBE": "8.7e10, 1.7e11, 3.4e11, 5.2e11"}, "hopping along the step's foot": {"prefactor": "2.1e12, 2.1e12, 2.1e12, 2.1e12 (from vibrations of 2.1, 3.6 and 3.9 THz at the site, and 3.5 and 4.0 THz across the saddle)", "note": "The barrier is under 3 kT from 400 °C in RPBE. The motion is then no longer by separate hops, and the rate is only a scale.", "PBEsol": "1.4e9, 6.1e9, 3.3e10, 8.3e10", "RPBE": "8.8e9, 2.6e10, 9.3e10, 1.9e11", "fastest_over_slowest": "6.2, 4.3, 2.8, 2.2"}, "descending by a hop": {"prefactor": "2.1e12, 2.1e12, 2.1e12, 2.1e12 (assumed to be that for hopping along the step's foot, so these rates may be tenfold off or more)", "PBEsol": "1.8e-8, 2.0e-4, 7.8e0, 2.7e3", "r²SCAN+rVV10": "1.3e-12, 9.7e-8, 3.4e-2, 4.0e1", "RPBE": "5.0e-13, 4.5e-8, 2.0e-2, 2.6e1", "fastest_over_slowest": "3.7e4, 4.4e3, 4.0e2, 1.1e2"}}, "sites_and_saddles_in_PBEsol": {"terrace site": {"nearest_neighbours_A": "1 Hf at 2.52, 1 Hf at 2.53, 1 Hf at 2.90, 1 Hf at 3.01", "distance_beyond_the_edge's_row_A": -3.97, "height_over_the_edge's_row_A": 1.77, "most_displaced_atom_of_the_slab": "Hf, by 0.28 Å", "adatom's_Hirshfeld_moment_muB": 0.31, "cell's_moment_muB": 0.37, "change_in_the_work_function_eV": -0.06, "atoms_around_the_adatom_A": "W 0.00 0.00 0.00; Hf -0.79 -1.13 -2.11; Hf 0.95 1.80 -1.50; Hf -2.12 1.54 -1.25; Hf 2.23 -0.99 -1.75; Hf 0.83 0.35 -4.16"}, "saddle of the descent by a hop": {"energy_over_the_terrace_site_eV": 1.187, "nearest_neighbours_A": "2 Hf at 2.39, 1 Hf at 2.63", "distance_beyond_the_edge's_row_A": -0.03, "height_over_the_edge's_row_A": 1.2, "most_displaced_atom_of_the_slab": "Hf, by 0.61 Å", "adatom's_Hirshfeld_moment_muB": 0.0, "change_in_the_work_function_eV": 0.1, "adatom's_rough_share_of_the_motion_along_the_path": 0.48, "atoms_around_the_adatom_A": "W 0.00 0.00 0.00; Hf -2.10 0.57 -1.00; Hf 2.10 0.57 -1.00; Hf 0.00 -2.03 -1.67; Hf 0.00 1.49 -2.76; Hf -1.64 -0.93 -3.82; Hf 1.64 -0.93 -3.82; Hf -3.16 -2.35 -1.64; Hf 3.17 -2.35 -1.64"}, "saddle of the descent by exchange, whose barrier isn't given": {"energy_over_the_terrace_site_eV": 0.293, "nearest_neighbours_A": "1 Hf at 2.53, 1 Hf at 2.59, 1 Hf at 2.62", "distance_beyond_the_edge's_row_A": -1.95, "height_over_the_edge's_row_A": 1.78, "most_displaced_atom_of_the_slab": "Hf, by 0.19 Å", "adatom's_Hirshfeld_moment_muB": 0.29, "cell's_moment_muB": 0.43, "change_in_the_work_function_eV": -0.03, "adatom's_rough_share_of_the_motion_along_the_path": 0.65, "atoms_around_the_adatom_A": "W 0.00 0.00 0.00; Hf 1.55 -0.28 -1.99; Hf -1.78 -0.25 -1.87; Hf -0.15 2.32 -1.21; Hf -0.10 -2.93 -2.28; Hf 3.05 2.31 -1.26; Hf -0.13 1.03 -4.06"}, "site at the step's foot": {"nearest_neighbours_A": "2 Hf at 2.57, 1 Hf at 2.62, 1 Hf at 2.99, 1 Hf at 3.05", "distance_beyond_the_edge's_row_A": 2.16, "height_over_the_edge's_row_A": -0.49, "most_displaced_atom_of_the_slab": "Hf, by 0.30 Å", "adatom's_Hirshfeld_moment_muB": 0.0, "change_in_the_work_function_eV": 0.04, "atoms_around_the_adatom_A": "W 0.00 0.00 0.00; Hf -0.78 -2.44 0.20; Hf 0.83 -0.83 -2.29; Hf -0.83 1.94 -1.56; Hf 2.20 -2.02 -0.01; Hf -2.27 -0.77 -1.88; Hf 2.24 1.69 -1.36"}, "saddle along the step's foot": {"energy_over_the_terrace_site_eV": -1.496, "nearest_neighbours_A": "1 Hf at 2.50, 1 Hf at 2.58, 2 Hf at 2.72", "distance_beyond_the_edge's_row_A": 2.08, "height_over_the_edge's_row_A": -0.47, "most_displaced_atom_of_the_slab": "Hf, by 0.50 Å", "adatom's_Hirshfeld_moment_muB": 0.0, "change_in_the_work_function_eV": 0.01, "adatom's_rough_share_of_the_motion_along_the_path": 0.71, "atoms_around_the_adatom_A": "W 0.00 0.00 0.00; Hf 0.00 -2.47 0.36; Hf 0.00 2.02 -1.61; Hf 1.57 -0.72 -2.10; Hf -1.57 -0.72 -2.10; Hf 3.07 -2.09 0.01; Hf -3.07 -2.09 0.01; Hf -3.10 1.84 -1.40; Hf 3.10 1.84 -1.40"}, "rearranged structure": {"energy_over_the_terrace_site_eV": -2.226, "nearest_neighbours_A": "1 Hf at 2.54, 1 Hf at 2.65, 2 Hf at 2.90, 2 Hf at 2.91, 2 Hf at 2.98", "distance_beyond_the_edge's_row_A": -0.35, "height_over_the_edge's_row_A": -0.27, "most_displaced_atom_of_the_slab": "Hf, by 2.19 Å, with its neighbours 1 W at 2.54, 1 Hf at 2.87, 2 Hf at 2.99 Å", "adatom's_Hirshfeld_moment_muB": 0.0, "change_in_the_work_function_eV": -0.06, "atoms_around_the_adatom_A": "W 0.00 0.00 0.00; Hf 0.00 2.43 0.74; Hf 0.00 -1.13 -2.40; Hf -1.55 1.74 -1.72; Hf 1.55 1.74 -1.72; Hf 1.62 -2.41 -0.13; Hf -1.62 -2.41 -0.13; Hf 2.93 0.27 0.43; Hf -2.93 0.27 0.43; Hf 3.11 -0.98 -2.28; Hf -3.11 -0.98 -2.28"}}, "clean_surface": {"work_function_eV": {"PBEsol": 4.03, "r²SCAN+rVV10": 4.02, "RPBE": 3.82}, "largest_Hirshfeld_moment_of_an_atom_muB": {"PBEsol": 0.0, "r²SCAN+rVV10": 0.84, "RPBE": 0.0}}, "free_atom": {"moment_muB": {"PBEsol": 6.0, "r²SCAN+rVV10": 6.0, "RPBE": 6.0}, "note": "Each is that method's lowest state, while the real atom has 4 unpaired electrons (by ASE's table)."}, "notes_on_the_results": {"doubts": ["The search met a structure in which the atom has gone beneath the surface, or displaced or reacted with its atoms, and which is 0.54 eV lower in PBEsol and 0.55 eV lower in RPBE. So any barriers are those of a metastable adatom, and the barrier to that structure, which isn't given in PBEsol, may be lower.", "For the saddle of the descent by a hop and site at the step's foot, the program warned in RPBE that it couldn't confirm the electronic state as the lowest.", "The clean slab is magnetic in r²SCAN+rVV10 (up to 0.84 μB on an atom), but not in PBEsol and RPBE. That magnetism may be an error of the functional, which its values then carry."]}, "run_times": ["r²SCAN+rVV10 relaxation of a bulk metal in the DFT code (2 atoms): 16 s on 8 vCPUs (AMD EPYC).", "r²SCAN+rVV10 relaxation of a clean slab (108 atoms): 656 s on one H100.", "PBEsol relaxation of a bulk metal in the DFT code (2 atoms): 10 s on 8 vCPUs (AMD EPYC).", "PBEsol relaxation of a clean slab, 2 runs (108 atoms): 37 to 56 s each on one H100.", "search for sites and paths on the learned potential PET-MAD-S v1.6.0 (109 atoms): 460 s on 8 vCPUs (Intel Xeon).", "single points that steer the search, in the DFT code, with no result as it ran out of memory, 14 runs: 367 to 962 s each on 16 vCPUs (AMD EPYC 9755, Intel Xeon 6975P-C, Intel Xeon Platinum 8124M).", "PBEsol single points that steer the search in the DFT code, 10 runs (109 atoms): 377 to 971 s each on 32 vCPUs (AMD EPYC 9755, Intel Xeon 6975P-C).", "search for sites and paths on the learned potential PET-OMAD-S v1.0.0, corrected to the DFT points so far, 8 runs (109 atoms): 216 to 838 s each on 8 vCPUs (AMD EPYC, Intel Xeon).", "convergence of a site or saddle in the DFT code, with no result as it ran out of memory, 25 runs: 337 to 990 s each on 16 vCPUs (AMD EPYC 9755, Intel Xeon 6975P-C, Intel Xeon Platinum 8259CL, Intel Xeon Platinum 8488C).", "PBEsol points that settle a minimum, and its search for lower states, in the DFT code, 3 runs (109 atoms): 1,641 to 2,106 s each on 32 vCPUs (AMD EPYC 9755, Intel Xeon 6975P-C).", "convergence of a site or saddle in the DFT code, with no result as it ran out of memory, 4 runs: 1,906 to 7,315 s each on 32 vCPUs (AMD EPYC 9755).", "PBEsol points that settle a saddle, and its search for lower states, in the DFT code, 6 runs (109 atoms): 2,452 to 3,789 s each on 32 vCPUs (AMD EPYC 9755, Intel Xeon 6975P-C).", "PBEsol single point of a clean slab, with the search for lower states, in the DFT code (108 atoms): 53 s on one H100.", "PBEsol states of a free atom in the DFT code (1 atoms): 13 s on 8 vCPUs (AMD EPYC).", "PBEsol single points for the adatom's vibrations in the DFT code, 2 runs (109 atoms): 2,017 to 3,255 s each on 16 vCPUs (AMD EPYC 9755, Intel Xeon Platinum 8488C).", "r²SCAN+rVV10 single point of a clean slab, with the search for lower states, in the DFT code (108 atoms): 179 s on one H100.", "r²SCAN+rVV10 states of a free atom in the DFT code (1 atoms): 31 s on 8 vCPUs (AMD EPYC).", "r²SCAN+rVV10 points that settle a minimum, and its search for lower states, in the DFT code, 2 runs (109 atoms): 7,727 to 9,543 s each on 32 vCPUs (Intel Xeon 6975P-C).", "r²SCAN+rVV10 points that settle a saddle, and its search for lower states, in the DFT code, 3 runs (109 atoms): 7,228 to 10,839 s each on 32 vCPUs (Intel Xeon 6975P-C).", "RPBE relaxation of a bulk metal in the DFT code (2 atoms): 22 s on 8 vCPUs (AMD EPYC).", "RPBE relaxation of a clean slab, 2 runs (108 atoms): 85 to 247 s each on one H100.", "RPBE single point of a clean slab, with the search for lower states, in the DFT code (108 atoms): 235 s on one H100.", "RPBE states of a free atom in the DFT code (1 atoms): 13 s on 8 vCPUs (AMD EPYC).", "RPBE points that settle a minimum, and its search for lower states, in the DFT code, 4 runs (109 atoms): 4,541 to 11,828 s each on 32 vCPUs (AMD EPYC 9755, Intel Xeon 6975P-C).", "RPBE points that settle a saddle, and its search for lower states, in the DFT code, 10 runs (109 atoms): 1,335 to 13,050 s each on 32 vCPUs (AMD EPYC 9755, Intel Xeon 6975P-C).", "RPBE single points that steer the search in the DFT code, 4 runs (109 atoms): 1,028 to 2,113 s each on 32 vCPUs (AMD EPYC 9755, Intel Xeon 6975P-C)."]}